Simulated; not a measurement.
{"formula": "Mn2Pd8Te", "space_group": "Immm", "property": "magnetic ground state among collinear orders", "method": {"name": "r²SCAN", "program": "dft", "known_error": "On metals of V to Ni other than oxides and halides in our tests, it told rightly whether a magnet has a net moment or is an antiferromagnet in 82 of 96, made strong magnets' net moments 14% too large on average, and gave moments to 13 of 22 that have no magnetic order. Its competing phases and elements may have used any of our builds. Put on one zero, their energies agreed within 0.13 meV per atom in nine of ten, but about one magnetic run in fifty ended in another state."}, "notes": ["The moments are spins alone, and a site's is that within a sphere whose radius is about 0.4 of its atom's shortest bond.", "A label such as Pd2 counts that element's sites, in the structure's order.", "The values with spin–orbit coupling rest on a further run, with no atom moved and the spins started along c. All the others leave it out.", "Plain r²SCAN's moments in the antiferromagnetic metals that we tested were about right where the measured ones are large, but 1 to 2 μB too high where those are about 2 μB or less. Plain r²SCAN also gives moments, small or large, to many metals that have no magnetic order."], "caution": "Some of these results are doubtful; see the notes after them.", "structure": {"cell": {"a": 4.511, "b": 5.757, "c": 13.748}, "sites": [["Mn", "4i", 0, 0, 0.1863], ["Pd", "4g", 0, 0.2379, 0], ["Pd", "4j", 0.5, 0, 0.3186], ["Pd", "8l", 0, 0.2637, 0.3519], ["Te", "2c", 0.5, 0.5, 0]], "relaxed_in": "r²SCAN", "starting_structure": "a calculated one from the Alexandria database"}, "values": {"magnetic_order": "antiferromagnetic", "kind_of_order_is_decided_in_this_method": true, "net_moment_μB_per_formula_unit": 0.0, "site_moments_μB": {"Mn": [4.25, -4.25], "Pd2": [0.07, -0.07], "Pd3": [0.09, -0.09, 0.03, -0.03]}, "with_spin_orbit": {"sizes_of_spin_moments_μB": {"Mn": 4.25}}, "without_it_on_the_same_k_points": {"sizes_of_spin_moments_μB": {"Mn": 4.25}}, "list_of_orders": [{"order": "the ground state's order (spins opposed in half of the Mn–Mn pairs at 4.06 Å, none at 4.51 Å, all at 5.12 Å and all at 5.76 Å)", "energy_meV_per_magnetic_atom": -9.7}, {"order": "spins opposed in half of the Mn–Mn pairs at 4.06 Å, all at 4.51 Å, all at 5.12 Å and all at 5.76 Å", "energy_meV_per_magnetic_atom": -6.6}, {"order": "spins opposed in half of the Mn–Mn pairs at 4.06 Å, all at 4.51 Å, none at 5.12 Å and all at 5.76 Å", "energy_meV_per_magnetic_atom": -4.9}, {"order": "spins opposed in none of the Mn–Mn pairs at 4.06 Å, none at 4.51 Å, all at 5.12 Å and none at 5.76 Å", "energy_meV_per_magnetic_atom": -3.7}, {"order": "spins opposed in all of the Mn–Mn pairs at 4.06 Å, none at 4.51 Å, all at 5.12 Å and none at 5.76 Å", "energy_meV_per_magnetic_atom": -3.3}, {"order": "parallel spins", "energy_meV_per_magnetic_atom": 0}]}, "ground_state": {"method": "r²SCAN", "program": "dft", "energy_above_hull_meV_per_atom": 72}, "notes_on_the_results": {"notes": ["By their coarse meshes of k-points, the list's energies can be several meV off.", "Spins are opposed in half of the Mn–Mn pairs at 4.06 Å and in none at 4.51 Å. The spins form (011) layers 2.0 to 3.3 Å apart, two up and two down.", "This is the lowest state found from ten collinear starts. The list's distances and energies, per Mn, are from rougher runs with fewer k-points, on the structure relaxed from parallel spins. With the full k-points, and relaxed only where that promised a gain, this state lies 13.2 meV per Mn below parallel spins. Relaxing this order promised next to no gain, so its structure is the one to which the parallel start relaxed. The list leaves out further states, from −3.3 up."]}}